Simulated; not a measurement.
{"formula": "Pd4AgGa", "space_group": "Cmmm", "property": "orbital make-up of the electronic states", "method": {"name": "r²SCAN, with Löwdin's projections of the states", "program": "our DFT code", "known_error": "In our tests on 61 crystals, our DFT code and VASP agreed within 0.05 eV on a centre and 1 point on a share nine times in ten, but another choice of orbitals often changes a share by 10 to 60% of itself, and typically moves a centre by 0.1 eV, or by 0.3 for an early metal's d and 0.7 for a metal's p."}, "notes": ["Our DFT code projects the states on free atoms' orbitals, made orthogonal by Löwdin's method, and our own script averages over energy, so counts and shares are approximate.", "A shell's centre is the mean energy of the middle 80% of its filled states, over all its element's atoms, and its marks are the means around their 10% and 90% points. Its count includes its share of the bonds, so a formally empty shell has one too.", "Energies are from the Fermi level, and states are counted down to −12 eV, or −17 for Ga 4s and Ga 4p. A shell may have gaps between its marks, so its centre is a mean and needn't be a level. Weight in a distant band can pull a mark far out, and the centre too.", "Densities of states are of both spins, and are converged to about 5%, except beside narrow peaks and in dips. Those at the Fermi level are averaged over about 0.1 eV, so beside a steep edge they take in its tail.", "The rest of the states lies in shells that aren't named, such as most elements' outer s, or in no orbital, as between the atoms. Most metals' empty p shells aren't projected on, so their neighbours' counts and shares take in part of that weight."], "structure": {"cell": {"a": 4.143, "b": 10.63, "c": 4.112}, "sites": [["Pd", "4i", 0, 0.3392, 0], ["Pd", "4j", 0, 0.162, 0.5], ["Ag", "2a", 0, 0, 0], ["Ga", "2c", 0.5, 0, 0.5]], "relaxed_in": "r²SCAN", "starting_structure": "a calculated one from the Alexandria database"}, "values": {"filled_shells": {"Pd 4d": {"electrons_per_atom": 9.4, "centre_eV": -2.5, "lower_mark_eV": -4.6, "upper_mark_eV": -0.8}, "Ag 4d": {"electrons_per_atom": 9.8, "centre_eV": -4.74, "lower_mark_eV": -5.6, "upper_mark_eV": -2.1}, "Ga 4s": {"electrons_per_atom": 1.2, "centre_eV": -6.87, "lower_mark_eV": -8.5, "upper_mark_eV": -1.8}, "Ga 4p": {"electrons_per_atom": 2.0, "centre_eV": -3.92, "lower_mark_eV": -5.8, "upper_mark_eV": -1.1}}, "states_at_the_fermi_level_per_eV_per_atom": 0.33, "mean_states_per_eV_per_atom_in_ranges_from_the_fermi_level": {"−1.5 to 0 eV": 1.24, "−0.3 to 0 eV": 0.32, "0 to 0.3 eV": 0.34, "0 to 1.5 eV": 0.31}, "shares_at_the_fermi_level_percent": {"Pd 4d": 59, "Ga 4p": 13, "Ga 4s": 5, "Ag 4d": 3, "the rest": 20}, "states_at_the_fermi_level_per_eV_per_atom_of_its_element": {"Pd 4d": 0.3, "Ag 4d": 0.068, "Ga 4s": 0.099, "Ga 4p": 0.26}}, "ground_state": {"method": "r²SCAN", "program": "our DFT code", "energy_above_hull_meV_per_atom": 65, "magnetic_order": "none"}, "notes_on_the_results": {"notes": ["Within 1.5 eV of the Fermi level the density of states, per eV and atom and averaged over about 0.1 eV, is highest (1.86) at −1.10 eV. Within 1.5 eV of the Fermi level it is lowest (0.28) at +0.95 eV."]}, "run_times": {"this_property": ["Our DFT code, r²SCAN single point with density of states (6 atoms, 9×9×9 k-mesh, 4,624-point k-mesh for the density of states): 23 s on 16 vCPUs (Intel Xeon)."]}}